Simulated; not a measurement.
{"formula": "C10H18CdO9", "space_group": "C2/c", "property": "electric field gradients and quadrupole couplings", "method": {"name": "r²SCAN+rVV10", "program": "dft", "known_error": "In our tests on 74 crystals, 83 quadrupole couplings of various elements lay typically 10% from the measured ones, and within 25% four times in five, though small ones can be far off."}, "notes": ["The gradients are for atoms at rest. Vzz is the tensor's principal value of largest size. A coupling is the size of eQVzz/h, for the isotope's tabulated quadrupole moment Q (Stone, IAEA, INDC(NDS)-0833, 2021). A site's number counts its element's sites in the structure's order.", "Our tests had no ²H. Where water or a CH₃, NH₃ or NH₄ group turns, a measured coupling is an average, and can be far smaller.", "The remaining notes are on the crystal's structure and ground state.", "The gap in r²SCAN+rVV10 is typically 20 to 30% too narrow, by our tests."], "caution": "Some of these results are doubtful; see the notes after them.", "values": {"sites": {"Cd": {"Vzz_1e21_V_per_m2": 1.96, "asymmetry": 0.4}, "H1": {"Vzz_1e21_V_per_m2": 3.37, "asymmetry": 0.14, "isotope": "2H", "quadrupole_coupling_size_MHz": 0.233, "highest_NQR_line_MHz": 0.183}, "H2": {"Vzz_1e21_V_per_m2": 2.75, "asymmetry": 0.07, "isotope": "2H", "quadrupole_coupling_size_MHz": 0.19, "highest_NQR_line_MHz": 0.146}, "H3": {"Vzz_1e21_V_per_m2": 2.78, "asymmetry": 0.06, "isotope": "2H", "quadrupole_coupling_size_MHz": 0.192, "highest_NQR_line_MHz": 0.147}, "H4": {"Vzz_1e21_V_per_m2": 2.75, "asymmetry": 0.01, "isotope": "2H", "quadrupole_coupling_size_MHz": 0.19, "highest_NQR_line_MHz": 0.143}, "H5": {"Vzz_1e21_V_per_m2": 2.73, "asymmetry": 0.01, "isotope": "2H", "quadrupole_coupling_size_MHz": 0.188, "highest_NQR_line_MHz": 0.142}, "H6": {"Vzz_1e21_V_per_m2": 2.75, "asymmetry": 0.11, "isotope": "2H", "quadrupole_coupling_size_MHz": 0.19, "highest_NQR_line_MHz": 0.148}, "H7": {"Vzz_1e21_V_per_m2": 4.27, "asymmetry": 0.09, "isotope": "2H", "quadrupole_coupling_size_MHz": 0.295, "highest_NQR_line_MHz": 0.228}, "H8": {"Vzz_1e21_V_per_m2": 2.96, "asymmetry": 0.14, "isotope": "2H", "quadrupole_coupling_size_MHz": 0.204, "highest_NQR_line_MHz": 0.16}, "H9": {"Vzz_1e21_V_per_m2": 2.91, "asymmetry": 0.1, "isotope": "2H", "quadrupole_coupling_size_MHz": 0.201, "highest_NQR_line_MHz": 0.156}, "C1": {"Vzz_1e21_V_per_m2": 3.0, "asymmetry": 0.07}, "C2": {"Vzz_1e21_V_per_m2": 3.05, "asymmetry": 0.07}, "C3": {"Vzz_1e21_V_per_m2": 2.64, "asymmetry": 0.57}, "C4": {"Vzz_1e21_V_per_m2": 4.07, "asymmetry": 0.34}, "C5": {"Vzz_1e21_V_per_m2": -1.06, "asymmetry": 0.39}, "O1": {"Vzz_1e21_V_per_m2": -14.3, "asymmetry": 0.63, "Vzz_axis": "at 90° to the line to its nearest atom, an H", "isotope": "17O", "quadrupole_coupling_size_MHz": 8.84, "highest_NQR_line_MHz": 2.49}, "O2": {"Vzz_1e21_V_per_m2": -9.97, "asymmetry": 0.89, "Vzz_axis": "at 88° to its shortest bond (to C)", "isotope": "17O", "quadrupole_coupling_size_MHz": 6.17, "highest_NQR_line_MHz": 1.66}, "O3": {"Vzz_1e21_V_per_m2": -10.5, "asymmetry": 0.78, "Vzz_axis": "at 87° to its shortest bond (to C)", "isotope": "17O", "quadrupole_coupling_size_MHz": 6.47, "highest_NQR_line_MHz": 1.78}, "O4": {"Vzz_1e21_V_per_m2": -13.2, "asymmetry": 0.9, "Vzz_axis": "at 87° to the line to its nearest atom, an H", "isotope": "17O", "quadrupole_coupling_size_MHz": 8.2, "highest_NQR_line_MHz": 2.2}, "O5": {"Vzz_1e21_V_per_m2": -10.3, "asymmetry": 0.93, "Vzz_axis": "at 86° to the line to its nearest atom, an H", "isotope": "17O", "quadrupole_coupling_size_MHz": 6.35, "highest_NQR_line_MHz": 1.7}}}, "structure": {"cell": {"a": 7.432, "b": 8.091, "c": 22.542, "beta": 97.66}, "sites": [["Cd", "4e", 0, 0.2146, 0.25], ["H", "8f", 0.08, 0.4316, 0.7301], ["H", "8f", 0.0838, 0.2858, 0.0318], ["H", "8f", 0.1484, 0.2389, 0.5545], ["H", "8f", 0.1322, 0.3489, 0.9045], ["H", "8f", 0.1531, 0.4417, 0.3834], ["H", "8f", 0.1658, 0.1893, 0.6867], ["H", "8f", 0.1603, 0.0022, 0.417], ["H", "8f", 0.2124, 0.4113, 0.122], ["H", "8f", 0.2238, 0.3576, 0.6545], ["C", "8f", 0.0479, 0.1601, 0.0181], ["C", "8f", 0.0837, 0.1333, 0.5309], ["C", "8f", 0.1337, 0.0267, 0.0496], ["C", "8f", 0.1728, 0.1089, 0.1557], ["C", "8f", 0.2285, 0.4449, 0.8958], ["O", "4e", 0, 0.4968, 0.25], ["O", "8f", 0.0962, 0.002, 0.1846], ["O", "8f", 0.1613, 0.2611, 0.1672], ["O", "8f", 0.2227, 0.4891, 0.597], ["O", "8f", 0.2189, 0.3021, 0.6935]], "relaxed_in": "r²SCAN+rVV10", "starting_structure": "a measured one from the Crystallography Open Database"}, "ground_state": {"method": "r²SCAN+rVV10", "program": "dft", "energy_above_hull_meV_per_atom": 82, "magnetic_order": "none"}, "notes_on_the_results": {"notes": ["By Löwdin's projections, O1's p orbital along the axis of Vzz holds 1.97 electrons, and the two across it 1.59 each on average; O3's p orbital along the axis of Vzz holds 1.80 electrons, and the two across it 1.53 each on average; O4's p orbital along the axis of Vzz holds 1.91 electrons, and the two across it 1.57 each on average. These counts move charge from anions to cations, so they compare only between sites with like neighbours, and to about 0.03 electron. In our tests such counts followed large changes of a gradient, but not always those of about 10%.", "Where the asymmetry is near 1, Vzz's sign and axis say little.", "The remaining notes are on the crystal's structure and ground state.", "Its volume ends 6% smaller than in the measured structure from which it began. The calculation leaves out thermal and zero-point expansion."]}, "run_times": {"this_property": ["r²SCAN+rVV10 single point with electric field gradients (76 atoms, 75 k-points): 29 s on 16 vCPUs (AMD EPYC).", "r²SCAN+rVV10 single point (76 atoms, 75 k-points): 44 s on 16 vCPUs (AMD EPYC).", "Together these used 19 vCPU-minutes."]}}